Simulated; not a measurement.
{"formula": "Co5Al6", "space_group": "Immm", "property": "phonon-limited electrical resistivity", "method": {"name": "An attempt at harmonic phonons and their coupling to the electrons by linear response in r²SCAN, without spin–orbit coupling, and then at the Boltzmann equation, whose result our own script scales to the converged plasma energy", "program": "dft", "known_error": "In our tests it gave 0.35 to 1.6 times the measured resistivities of 37 compounds, and typically 0.85 times."}, "notes": ["The remaining notes are on the crystal's structure and ground state.", "r²SCAN puts the magnetic metals Cr, Fe and Co too low in energy beside many of their compounds, so one that has been made can seem unstable, most of all where that element is among its competing phases."], "caution": "Some of these results are doubtful; see the notes after them.", "structure": {"cell": {"a": 4.013, "b": 5.568, "c": 12.006}, "sites": [["Co", "2a", 0, 0, 0], ["Co", "4i", 0, 0, 0.3281], ["Co", "4j", 0.5, 0, 0.1626], ["Al", "4h", 0, 0.238, 0.5], ["Al", "8l", 0, 0.2557, 0.1639]], "relaxed_in": "r²SCAN", "starting_structure": "a calculated one from the Alexandria database"}, "values": {"resistivity_300K_microohm_cm": null}, "ground_state": {"method": "r²SCAN", "program": "dft", "energy_above_hull_meV_per_atom": 47, "magnetic_order": "antiferromagnetic", "kind_of_order_is_decided_in_this_method": false}, "notes_on_the_results": {"notes": ["No value is given. The ground state has moments, which a run in PBEsol didn't keep, and this calculation is of the crystal without them.", "The run's numbers follow all the same. They may be far off.", "The DFT code relaxed the crystal again in r²SCAN, where its volume is 0.5% smaller. Linear response gave its harmonic phonons and their coupling to the electrons, on a mesh that stands for a supercell 12 Å wide. The electrons' smearing of 0.4 eV, with which the phonons were calculated, can hide a weak charge-density wave. For the sums over the Fermi surface, the phonons and their coupling were interpolated onto a much denser mesh.", "By the Boltzmann equation, phonons give a perfect crystal 10.6 μΩ cm at 300 K, as the inverse of its mean conductivity. It is 6.75 along a, 19.8 along b and 11.9 along c.", "Carriers, in r²SCAN: a plasma energy of 3.54 eV, 0.37 states per eV per atom at the Fermi level, and a root mean square speed of 0.39 × 10⁶ m/s. The plasma energy is a root mean square over directions. It is 4.55 along a, 2.65 along b and 3.14 along c.", "Scattering: λ = 0.14, and λ_tr = 0.13 with each collision counted by how much it turns the current. Half of λ_tr comes from phonons under 28.5 meV. The lifetime, by Drude's formula, is 36.8 fs.", "In μΩ cm, the resistivity is 1207 λ_tr over the square of the plasma energy in eV, times 0.88 for how fully 300 K excites the phonons, and times 0.96 for the rest: the current favours the states that scatter least, and the bands change within kT of the Fermi level. With only the temperature and the phonons' excitation changed, as in Ziman's formula, it rises by 0.416% per K at 300 K, and falls to 0.81 μΩ cm at 77 K, where that formula errs high. Half of the resistivity at 77 K comes from phonons under 24.4 meV.", "The mean free path, weighted by the current, is 20.1 nm. A square wire 8 nm wide along a, the best of three directions at right angles, would have 16.7 μΩ cm, if its walls scatter every electron diffusely. Wires in other directions may differ: in our two tests on cubic metals, they gave up to 7% more in NiAl, and about twice as much in ReO₃.", "By Drude's formula, the resistivity is scaled from the plasma energy on the Fermi surface's mesh to the converged one. The mean free path isn't scaled, and its change with the mesh isn't given. With an eighth of the points on the mesh for the Fermi surface, the resistivity comes out within 1%, and the wire's differs by under 1%. The full mesh's density of states is within 3% of the converged one. The phonons' own mesh wasn't refined. The phonons were calculated directly at none of the wavevectors that would double the primitive cell, so an instability there could be missed.", "The remaining notes are on the crystal's structure and ground state.", "The magnetic order is undecided, since the lowest states are too close to rank with confidence. DFT often gives a metal weak moments that the real one lacks, so this one's may not be real."]}, "run_times": {"this_property": ["r²SCAN single point, 2 runs (11 atoms): 7 s (64 k-points) and 12 s (648 k-points) on 4 vCPUs (Intel Xeon).", "r²SCAN relaxation (11 atoms, 320 k-points, 5 steps): 24 s on 4 vCPUs (Intel Xeon Platinum 8488C).", "r²SCAN DFPT electron–phonon coupling with its ground state, Boltzmann resistivity and Eliashberg equations (11 atoms, 243 k-points, 9-point q-mesh, 4,608-point fine k- and q-mesh): 40 min on 60 vCPUs (Intel Xeon).", "Together these used 40 vCPU-hours."]}}